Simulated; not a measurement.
{"formula": "Rb5VO4F2", "space_group": "Amm2", "property": "band gap", "method": {"name": "HSE06, without phonons or spin–orbit coupling, but for the values that name the coupling", "program": "dft"}, "notes": ["Coordinates of k are in the reciprocal axes of the conventional cell."], "structure": {"cell": {"a": 8.027, "b": 9.887, "c": 6.507}, "sites": [["Rb", "2a", 0, 0, 0], ["Rb", "8f", 0.2654, 0.1843, 0.4825], ["V", "2b", 0.5, 0, 0.9796], ["O", "4c", 0.3253, 0, 0.1329], ["O", "4e", 0.5, 0.1403, 0.8232], ["F", "4d", 0, 0.2248, 0.7409]], "relaxed_in": "r²SCAN", "starting_structure": "a calculated one from the Alexandria database"}, "values": {"band_gap_eV": 5.18, "gap_type": "direct", "valence_top_at": "Γ", "conduction_bottom_at": "Γ", "least_direct_gap_eV": 5.18, "band_gap_with_spin_orbit_eV": 5.18}, "ground_state": {"method": "r²SCAN", "program": "dft", "energy_above_hull_meV_per_atom": 38, "band_gap_eV": 4.23, "magnetic_order": "none"}, "notes_on_the_results": {"notes": ["The valence bands are as high at the zone-boundary point k = (0, 0.5, 0.5), to within 0.01 eV.", "Spin–orbit coupling doesn't change the gap in r²SCAN on this structure, and so is taken not to change HSE06's."], "on_the_method": {"known_error": "In our tests on 35 oxides of early transition metals to which it gave over 4 eV, HSE06's gap was always wider than the measured one, mostly an edge of absorption, by 1.0 eV on average."}}, "run_times": {"this_property": ["HSE06 single point with band energies (12 atoms, 24 k-points, bands at 3 k-points): 10 s on 16 vCPUs (AMD EPYC).", "r²SCAN+SOC single point with band energies (12 atoms, 45 k-points, with a search for the band edges over many further k-points): 72 s on 16 vCPUs (Intel Xeon).", "Together these used 22 vCPU-minutes.", "Of these, the runs added for a study of the band edges with spin–orbit coupling (methods run: r²SCAN+SOC) used 19 vCPU-minutes.", "A calculation may also rest on runs that weren't added for it."]}}